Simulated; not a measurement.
{"formula": "MgBeSe2", "space_group": "I-42d", "property": "point defect", "of": {"defect": "interstitial Be"}, "method": {"name": "DD-RSH-CAM supercell at one k-point, with the atoms held where r²SCAN left them after a search in PBEsol, and corrected for its size", "program": "VASP 6.6.1, with our DFT code for the band gap and the permittivities, and pydefect 0.10.1 for the correction"}, "notes": ["Charges from +2 to −4 were calculated, in a supercell of 48 atoms whose images lie 10.4 Å apart. There, at one mean-value k-point, away from Γ, VASP relaxed 16 defect structures with PBEsol, and then, with r²SCAN, the best at each charge that the defect held. A relaxation stops, often at its first step in the second functional, once it is predicted to gain under 4 meV more in the first or 8 meV in the second, and that gain is counted. One that runs out of steps may have up to 50 meV left. The size correction (after Kumagai and Oba) uses a static permittivity of 7.5 to 7.7 by axis.", "Only its likeliest places were calculated, so a lower one may have been missed. Only the nearest neighbours are listed, so longer bonds may be left out.", "The remaining notes are on the crystal's structure and ground state.", "The gap in r²SCAN is typically 20 to 30% too narrow, by our tests."], "structure": {"cell": {"a": 5.644, "c": 10.715}, "sites": [["Mg", "4a", 0, 0, 0], ["Be", "4b", 0, 0, 0.5], ["Se", "8d", 0.2962, 0.25, 0.125]], "relaxed_in": "r²SCAN", "starting_structure": "a calculated one from the Alexandria database"}, "values": {"host_band_gap_eV": 4.28, "stable_charges": [2, 0], "transition_levels": [{"charges": "+2/0", "above_valence_band_eV": 2.99, "below_conduction_band_eV": 1.29}]}, "ground_state": {"method": "r²SCAN", "program": "our DFT code", "energy_above_hull_meV_per_atom": 44, "magnetic_order": "none"}, "notes_on_the_results": {"notes": ["VASP then ran DD-RSH-CAM on six of the defect's structures and on the perfect cell, with the atoms held. Those are the states that were stable in r²SCAN or might become so, and the hybrid hasn't tested any other charge. The valence-band top is the perfect cell's highest level, moved by r²SCAN's step from its k-point to the true top, and the gap of 4.3 eV is DD-RSH-CAM's by our DFT code. DD-RSH-CAM's share of exact exchange falls from 100% at short range to 20% at long range, which is the inverse of the crystal's electronic permittivity, and is half way between at 0.4 Å.", "As the Fermi level rises through the gap, the defect's charge goes from +2 to 0. (+2/0) lies 2.99 eV above the valence-band top and 1.29 eV below the conduction-band bottom. It takes more than one electron at once (negative U), and there the charge +1 lies 0.24 eV higher. No negative state was found to be stable in the gap (though the crossing (0/−1) lies only 0.14 eV inside the conduction band).", "Counting from the valence-band top, the study from r²SCAN's energies, in HSE06's gap of 3.6 eV, has (+2/0) at 2.50 eV. That puts (+2/0) 1.14 eV below HSE06's conduction-band bottom.", "At a charge of +2, it has 4 Se at 2.26 to 2.31 Å. At a charge of 0, it has 2 Be at 2.06 to 2.09 Å, 3 Se at 2.25 to 2.32 Å and 2 Mg at 2.56 to 2.63 Å, and one Be atom has moved 1.1 Å towards it."], "on_the_method": {"known_error": "This sort of defect wasn't checked systematically, but donors' levels deeper than 0.1 eV were 0.4 eV from measured ones on average, and anion vacancies' 0.2 eV."}}, "run_times": {"this_property": ["Our DFT code, r²SCAN DFPT permittivity and Born charges with their ground state (8 atoms, 75 k-points, further k-points of its own for the field's response): 27 s on 4 vCPUs (AMD EPYC).", "Our DFT code, RPA@r²SCAN dielectric matrix at one q-point with its ground state (8 atoms, 4 k-points, 712 empty bands, 150 eV screening cutoff): 30 s on 16 vCPUs (AMD EPYC).", "Our DFT code, DD-RSH-CAM single point (8 atoms, 32 k-points): 17 s on 16 vCPUs (AMD EPYC).", "Our DFT code, DD-RSH-CAM's screened stand-in single point with band energies (8 atoms, 32 k-points, bands at 1 k-point): 12 s on 16 vCPUs (Intel Xeon 6975P-C).", "Our DFT code, r²SCAN single point (8 atoms, 75 k-points): 3 s on 4 vCPUs (Intel Xeon 6975P-C).", "Our DFT code, HSE06 single point with band energies (8 atoms, 32 k-points, bands at 1 k-point): 23 s on 16 vCPUs (AMD EPYC).", "Our DFT code, r²SCAN single point with band energies (8 atoms, 5×5×5 k-mesh, bands at 4 k-points): 10 s on 4 vCPUs (AMD EPYC).", "Our DFT code, r²SCAN DFPT Γ-point phonons, permittivity and Born charges with their ground state (8 atoms, 75 k-points, further k-points of its own for the field's response): 20 s on 16 vCPUs (AMD EPYC).", "pydefect, finite-size charge corrections, 26 runs: 2 to 3 s each on 4 vCPUs (AMD EPYC), summing to 74 s.", "Its runs, timed or not, include those on the perfect crystal, and the semilocal search for the defect's structures."]}}